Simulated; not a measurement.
{"formula": "Ti2Pt8Si", "space_group": "Immm", "property": "optical response and colour of a metal", "method": {"name": "r²SCAN", "program": "dft", "known_error": "In our tests on 21 metals, its reflectance near 633 nm missed the measured one by 4 percentage points in the median, but by 19 to 28 in copper, TiN and AuAl₂, and in an earlier test by 38 in VN."}, "notes": ["The spectrum is that of independent particles, without local fields or spin–orbit coupling. The free electrons' damping isn't calculated, but taken as 0.1 eV. The transitions between bands are smeared by 0.1 eV, and their lifetimes, which would smooth peaks and dips, are left out.", "A reflectance is a flat surface's at normal incidence, and the colour is that of its mirror reflection in daylight. They and ε are means over polarisations. The film is free-standing and has that mean ε, and the sunlight is AM1.5G. The sphere is far smaller than the wavelength, and a value for a range is a mean over photon energy.", "The lowest plasmon is taken as the first energy at which ε₁ rises through zero with an ε₂ under 2, or under 5 if that zero is sharp. The strongest peak of energy loss can lie far higher. Over 8 eV ε₁ often grazes zero, so the plasmon can be many eV wide, and another zero could have counted. Its energy hasn't been tested against measurement."], "structure": {"cell": {"a": 4.439, "b": 5.624, "c": 13.446}, "sites": [["Ti", "4i", 0, 0, 0.1879], ["Pt", "4g", 0, 0.2453, 0], ["Pt", "4j", 0.5, 0, 0.3128], ["Pt", "8l", 0, 0.2588, 0.3651], ["Si", "2c", 0.5, 0.5, 0]], "relaxed_in": "r²SCAN", "starting_structure": "a calculated one from the Alexandria database"}, "values": {"unscreened_plasma_energy_of_free_electrons_eV": 1.98, "least_unscreened_plasma_energy_over_polarisations_eV": 1.78, "polarisation_of_plasmon_and_onset": "along a", "lowest_plasmon_eV": 23.45, "interband_onset_eV": null, "reflectance_percent": {"450 nm": 60, "550 nm": 59, "633 nm": 57, "650 nm": 57}, "permittivity_at_633_nm": {"ε1": 11, "ε2": 31}, "interband_ε2": {"0.5 eV": 32, "0.75 eV": 33, "1 eV": 40, "1.25 eV": 36, "1.5 eV": 41, "2 eV": 31, "3 eV": 26, "5 eV": 8.4}, "colour_CIELAB": {"L*": 81, "a*": -1, "b*": -1, "C*": 1}, "sunlight_absorbed_by_an_opaque_piece_percent": 41, "daylight_through_a_10_nm_film_percent": 13, "width_of_hyperbolic_range_eV": 0.0, "absorption_of_a_small_sphere_in_water_um2_per_um3": {"400 to 700 nm": 8.3, "700 to 1350 nm": 2.7}, "mean_interband_ε2_from_800_to_2500_nm": 36}, "ground_state": {"method": "r²SCAN", "program": "dft", "energy_above_hull_meV_per_atom": 97, "magnetic_order": "none"}, "notes_on_the_results": {"notes": ["The free electrons' plasma energy is 1.98 eV (2.2 along a, 1.9 along b and 1.8 along c). The plasmon is given for light polarised along a, where the crystal conducts best. That polarisation's ε₁ first rises through zero at 0.28 eV, but with an ε₂ of 87 that is too damped to count as a plasmon. The lowest zero that is sharp, or has little loss, is the plasmon at 23.45 eV.", "Up to 8 eV, the mean ε₂ of the transitions between bands has a local peak of 41 at 1.5 eV. For light polarised along a, the ε₂ of the transitions between bands is already over 1 at 0.3 eV, the lowest energy that is looked at, so no onset is given. A clear window, in which it stays under 1 just above the plasmon, is looked for only where the plasmon lies under 5 eV.", "At 633 nm, depending on the polarisation, it reflects 54% along a, 57% along b and 60% along c, a contrast of 7 points by the unrounded values.", "The absorption of a small sphere of it in water has no strong, clear peak between 0.5 and 5 eV, but rises to 63 μm² per μm³ by 5 eV. The sphere's plasmon needs ε₁ near −3.5 and a small ε₂.", "From 2.61 eV to 2.92 eV, ε₁ is negative for one polarisation and positive for another. But to count as hyperbolic it has to be larger in size than ε₂ in both, and no such range is 0.05 eV wide. Within that stretch it comes nearest at 2.76 eV, where ε is 4.5 + 30i along a, −4.4 + 29i along b and −2.2 + 28i along c."]}, "run_times": {"this_property": ["r²SCAN single point with independent-particle optics (11 atoms, 432 k-points, 189 bands, k·p interpolation between the k-points): 7.9 min on 4 vCPUs (Intel Xeon)."]}}